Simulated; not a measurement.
{"formula": "Cs2ZnSn3Se8", "space_group": "P2_12_12_1", "property": "relaxed structure and ground state", "method": {"name": "PBE+D3", "program": "dft", "in_general": "The crystal is relaxed with density functional theory in a plane-wave PAW code, using PBE+D3, with spin. That is PBE, a GGA functional, with the D3(BJ) correction for dispersion forces. DFT starts from a learned potential's guess (PET-MAD or PET-OMat) where that lies near the starting structure, and from the starting structure too where the guess goes far. A few collinear magnetic orders are tried wherever a moment survives, and the relaxation keeps the starting symmetry unless such an order lowers it. All this is at 0 K, for perfectly ordered crystals, without zero-point energy, spin–orbit coupling or a Hubbard U."}, "values": {"volume_Å3_per_atom": 32.18, "density_g_per_cm3": 4.86, "formation_energy_eV_per_atom": -0.654, "band_gap_eV": 1.05, "least_direct_gap_eV": 1.05, "magnetic_order": "none"}, "structure": {"cell": {"a": 7.829, "b": 12.502, "c": 18.411}, "sites": [["Cs", "4a", 0.2177, 0.1816, 0.1584], ["Cs", "4a", 0.2498, 0.1223, 0.5517], ["Zn", "4a", 0.0131, 1.0001, 0.3451], ["Sn", "4a", 0.0012, 0.4882, 0.6501], ["Sn", "4a", 0.2213, 0.4253, 0.9846], ["Sn", "4a", 0.244, 0.4431, 0.32], ["Se", "4a", 0.0104, 0.1241, 0.9576], ["Se", "4a", 0.0145, 0.1256, 0.7434], ["Se", "4a", 0.0376, 0.8896, 0.2328], ["Se", "4a", 0.0441, 0.8736, 0.4481], ["Se", "4a", 0.2317, 0.6237, 0.1577], ["Se", "4a", 0.2242, 0.3558, 0.852], ["Se", "4a", 0.2361, 0.6272, 0.9531], ["Se", "4a", 0.2459, 0.1349, 0.3518]], "relaxed_in": "PBE+D3", "starting_structure": "a measured one from the Crystallography Open Database", "before_relaxation": {"space_group": "P2_12_12_1", "cell": {"a": 7.815, "b": 12.653, "c": 18.375}, "sites": [["Cs", "4a", 0.2308, 0.1818, 0.1561], ["Cs", "4a", 0.2489, 0.1285, 0.5534], ["Zn", "4a", 0.015, 0.9987, 0.3469], ["Sn", "4a", 0.0018, 0.4866, 0.6508], ["Sn", "4a", 0.2285, 0.4298, 0.9851], ["Sn", "4a", 0.2385, 0.4483, 0.3186], ["Se", "4a", 0.0099, 0.1189, 0.9552], ["Se", "4a", 0.0125, 0.1146, 0.7405], ["Se", "4a", 0.0327, 0.8893, 0.2356], ["Se", "4a", 0.0377, 0.8777, 0.4527], ["Se", "4a", 0.2321, 0.62, 0.1561], ["Se", "4a", 0.2399, 0.357, 0.8555], ["Se", "4a", 0.2422, 0.6245, 0.9492], ["Se", "4a", 0.2482, 0.1313, 0.3517]]}}, "measured": ["Measured at an unlisted temperature: a = 7.815 Å, b = 12.653 Å and c = 18.375 Å (Morris et al., Chemistry of Materials, 2013; COD 4001812). The relaxed volume is 0.8% smaller. In the measured cell, the relaxed fractional coordinates put every atom within 0.15 Å of its measured place."], "notes_on_the_results": {"notes": ["Relaxed Cs₂ZnSn₃Se₈: space group P2_12_12_1, 56 atoms in the primitive cell, 32.18 Å³ per atom, 4.86 g/cm³", "Neighbours: Cs1 has 10 Se at 3.61 to 4.35 Å, 1 Cs at 4.29 Å and 2 Zn at 4.37 and 4.42 Å [1 more Se at 4.65 Å]. Cs2 has 9 Se at 3.62 to 4.03 Å. Zn has 4 Se (1 at 2.46, 1 at 2.48 and 2 at 2.49 Å) [ZnSe₄ tetrahedron, angles 98 to 119°]. Sn1, Sn2 and Sn3 have 4 Se at 2.50 to 2.61 Å [SnSe₄ tetrahedron, angles 96 to 118°]. Se1 and Se7 have 2 Sn at 2.58 to 2.61 Å (83 to 97° apart) and 3 Cs at 3.62 to 4.10 Å. Se2 and Se6 have 2 Sn at 2.57 to 2.61 Å (84 to 95° apart) and 2 Cs at 3.80 to 4.00 Å. Se3 and Se4 have 1 Zn at 2.48 to 2.49 Å, 1 Sn at 2.50 Å (Zn–Se–Sn 96 to 98°) and 3 Cs at 3.72 to 4.35 Å. Se5 has 1 Zn at 2.46 Å, 1 Sn at 2.52 Å (Zn–Se–Sn 107°) and 1 Cs at 3.73 Å. Se8 has 1 Zn at 2.49 Å, 1 Sn at 2.52 Å (Zn–Se–Sn 100°) and 2 Cs at 3.61 and 3.68 Å. The shortest Sn–Sn distance is 3.46 Å and Zn–Sn 3.71 Å.", "DFT ends in this structure both from the starting structure and from a learned potential's guess.", "Formation energy: −0.654 eV per atom, from bcc Cs (space group Im-3m), hcp Zn (space group P6_3/mmc), white Sn (space group I4_1/amd; PBE+D3 puts this form 49 meV per atom lower than grey Sn) and trigonal Se (space group P3_121).", "Magnetism: no moments survive from a start with parallel spins.", "Band gap (PBE+D3): 1.05 eV, direct, at Γ."]}, "run_times": {"this_calculation": ["The learned potential PET-MAD, first guess at the structure, which DFT may not use (56 atoms): 26 s on 4 vCPUs (AMD EPYC).", "PBE+D3 single point, 3 runs (56 atoms): from 37 s to 2.5 min (both of those: 6 k-points, spin-polarised) on 16 vCPUs, summing to 4.1 min.", "PBE+D3 relaxation, 2 runs (56 atoms, 8 steps): 36 s (4 k-points) and 85 s (6 k-points) on 16 vCPUs (AMD EPYC).", "PBE+D3 single point with band energies, 3 runs (56 atoms, 6 k-points): from 33 s (bands at 4 k-points) to 80 s (bands at 27 k-points) on 16 vCPUs (AMD EPYC), summing to 2.5 min.", "s-dftd3, D3 dispersion energies at several volumes (56 atoms): 1 s on 4 vCPUs (Intel Xeon).", "Together these used 2.3 vCPU-hours."]}}